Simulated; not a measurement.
{"formula": "Zr4TiTe8", "space_group": "R-3m", "property": "orbital make-up of the electronic states", "method": {"name": "r²SCAN+rVV10, with Löwdin's projections of the states", "program": "our DFT code", "known_error": "In our tests on 61 crystals, our DFT code and VASP agreed within 0.05 eV on a centre and 1 point on a share nine times in ten, but another choice of orbitals often changes a share by 10 to 60% of itself, and typically moves a centre by 0.1 eV, or by 0.3 for an early metal's d and 0.7 for a metal's p."}, "notes": ["Our DFT code projects the states on free atoms' orbitals, made orthogonal by Löwdin's method, and our own script averages over energy, so counts and shares are approximate.", "A shell's centre is the mean energy of the middle 80% of its filled states, over all its element's atoms, and its marks are the means around their 10% and 90% points. Its count includes its share of the bonds, so a formally empty shell has one too.", "Energies are from the Fermi level, and states are counted down to −17 eV. A shell may have gaps between its marks, so its centre is a mean and needn't be a level. Weight in a distant band can pull a mark far out, and the centre too.", "Densities of states are of both spins, and are converged to about 5%, except beside narrow peaks and in dips. Those at the Fermi level are averaged over about 0.1 eV, so beside a steep edge they take in its tail.", "The rest of the states lies in shells that aren't named, such as most elements' outer s, or in no orbital, as between the atoms. Most metals' empty p shells aren't projected on, so their neighbours' counts and shares take in part of that weight.", "These states are calculated without spin–orbit coupling, which would split Te 5p.", "The remaining notes are on the crystal's structure and ground state.", "r²SCAN+rVV10 can give a metal moments that are too large, or that the real one lacks, and can choose the wrong order."], "structure": {"cell": {"a": 7.971, "c": 20.267}, "sites": [["Zr", "3a", 0, 0, 0], ["Zr", "9e", 0.5, 0, 0], ["Ti", "3b", 0, 0, 0.5], ["Te", "6c", 0, 0, 0.2467], ["Te", "18h", 0.1639, 0.8361, 0.0885]], "relaxed_in": "r²SCAN+rVV10", "starting_structure": "a calculated one from the Alexandria database"}, "values": {"filled_shells": {"Zr 4d": {"electrons_per_atom": 3.0, "centre_eV": -3.03, "lower_mark_eV": null, "upper_mark_eV": -0.5}, "Ti 3d": {"electrons_per_atom": 2.9, "centre_eV": -1.89, "lower_mark_eV": -5.1, "upper_mark_eV": -0.1}, "Te 5s": {"electrons_per_atom": 1.8, "centre_eV": -11.71, "lower_mark_eV": -12.4, "upper_mark_eV": -9.5}, "Te 5p": {"electrons_per_atom": 4.4, "centre_eV": -3.35, "lower_mark_eV": -5.0, "upper_mark_eV": -1.7}}, "states_at_the_fermi_level_per_eV_per_atom": 0.45, "mean_states_per_eV_per_atom_in_ranges_from_the_fermi_level": {"−1.5 to 0 eV": 0.32, "−0.3 to 0 eV": 0.53, "0 to 0.3 eV": 0.53, "0 to 1.5 eV": 0.82}, "shares_at_the_fermi_level_percent": {"Zr 4d": 57, "Ti 3d": 23, "Te 5p": 14, "Te 5s": 1, "the rest": 4}, "states_at_the_fermi_level_per_eV_per_atom_of_its_element": {"Zr 4d": 0.83, "Ti 3d": 1.36, "Te 5s": 0.007, "Te 5p": 0.1}}, "ground_state": {"method": "r²SCAN+rVV10", "program": "our DFT code", "energy_above_hull_meV_per_atom": 53, "magnetic_order": "antiferromagnetic"}, "notes_on_the_results": {"notes": ["Part of Zr 4d lies far down, among the s bands, which pull its lower mark down to −7.6 eV, so that isn't given as a value.", "Within 1.5 eV of the Fermi level the density of states, per eV and atom and averaged over about 0.1 eV, is highest (1.15) at +1.25 eV. Within 1.5 eV of the Fermi level it is lowest (0.18) at −0.90 eV.", "The remaining notes are on the crystal's structure and ground state.", "The crystal lies 53 meV per atom above another structure of this formula, one built by analogy with a form of LiZr₄Te₈, in space group C2/m."]}, "run_times": {"this_property": ["Our DFT code, r²SCAN+rVV10 single point with density of states (26 atoms, 5×5×5 k-mesh, 10×10×10 k-mesh for the density of states, spin-polarised): 7.2 min on 16 vCPUs (Intel Xeon)."]}}